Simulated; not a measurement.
{"formula": "La2MgIr2", "space_group": "P4/mbm", "property": "Mössbauer parameters", "of": {"nucleus": "193Ir"}, "method": {"name": "r²SCAN", "program": "dft", "known_error": "These runs use's own PAW data, which differ from the ground state's."}, "notes": ["Spin–orbit coupling is left out, which can move the gradients at and beside Ir. In our tests it moved some heavy elements' by next to nothing, and Bi's in Bi₂Se₃ by over half."], "caution": "The crystal's structure or ground state is in some doubt; see the notes after the results.", "values": {"sites": {"Ir": {"isomer_shift_mm_per_s": 2.56, "quadrupole_splitting_mm_per_s": 2.54, "Vzz_1e21_V_per_m2": 15.4, "asymmetry": 0.64, "Vzz_axis": "along c"}}}, "structure": {"cell": {"a": 7.762, "c": 3.918}, "sites": [["La", "4g", 0.1603, 0.6603, 0], ["Mg", "2b", 0, 0, 0.5], ["Ir", "4h", 0.3525, 0.8525, 0.5]], "relaxed_in": "r²SCAN", "starting_structure": "a calculated one from the Open Quantum Materials Database"}, "ground_state": {"method": "r²SCAN", "program": "dft", "energy_above_hull_meV_per_atom": 98, "magnetic_order": "none"}, "notes_on_the_results": {"notes": ["The parameters are for atoms at rest. Velocities are for the γ ray of 73 keV. The splitting has the sign of eQVzz, for the ground level's tabulated quadrupole moment Q of +751 mb (Stone, IAEA, INDC(NDS)-0833, 2021).", "By Löwdin's projections in the DFT code, Ir's d orbitals hold 8.28 electrons, and dxy + dx²−y² − (dxz + dyz)/2 − dz² is +0.01, with z along the axis of Vzz. These counts move charge from anions to cations, so they compare only between sites with like neighbours, and to about 0.03 electron. A positive imbalance makes Vzz more positive, but uneven p orbitals, which aren't counted, often outweigh it.", "The isomer shift is against Ir metal, from the density at the nucleus by a straight line that is fitted to the measured shifts of 7 sites. So few sites make the known error itself unsure, and five of them are complex ions, which we calculated in salts of our own choice.", "The remaining notes are on the crystal's structure and ground state.", "Another structure of this formula, one from Alexandria in space group C2/c, lies 69 meV per atom below the crystal.", "Spin–orbit coupling takes the ground state's density of states at the Fermi level from 0.16 to 0.22 per eV per atom."]}, "run_times": {"this_property": ["r²SCAN single point with electric field gradients (10 atoms, 1,664 k-points): 2.6 min on 4 vCPUs (Intel Xeon).", "r²SCAN single point with electric field gradients on a coarser k-mesh as a check (10 atoms, 784 k-points): 79 s on 4 vCPUs (Intel Xeon).", "r²SCAN single point (10 atoms, 400 k-points): 47 s on 4 vCPUs (Intel Xeon).", "Together these used 19 vCPU-minutes."]}}